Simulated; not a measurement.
{"series": "Capture at the (+1/0) level of defects on a site of C in 4H-SiC", "what_changes": "the atom that is put in", "about": "These values are gathered from the members' own records, and the series may have further members that aren't given here. A pair of members is compared in the methods that have both. The methods disagree on it if two put it in opposite orders, each by more than any stated margin, and it's otherwise too close to tell if one is within that margin. Signs are counted likewise. A percentage is null where the mean size is within the margin. Agreement between methods doesn't show that they're right.", "quantities": [{"quantity": "the level above the valence band, in eV", "methods_and_checks": ["DFT, in supercells of 120 to 224 sites, with the screened hybrid HSE06, r²SCAN with 1/ε∞ of exact exchange (DD-r²SCAN), the middle-range hybrid HISS and plain r²SCAN. Each has its own band edges and its own curves, along the line between the two charges' minima. A small v is a vacancy. HSE06's levels passed their lab check, missing 55 measured ones, mostly in Si, Ge and GaN, by 0.13 eV on average (10% of the gap), while HISS's and r²SCAN's failed it. HSE06's differences within a host missed by 0.14 eV, nearly their own mean size, its only three in oxides were about 0.4 eV too shallow, and no gate oxide or silicon nitride was checked."], "members": [{"member": "v_C", "note": "It lies on the quasi-cubic site of C. Its own record has further notes.", "HSE06": 1.75, "DD-r²SCAN": 1.99, "HISS": 2.11}, {"member": "Be_C", "note": "It lies on the quasi-cubic site of C. +1 is never the stable charge. Its own record has further notes."}, {"member": "B_C", "note": "It lies on the quasi-cubic site of C. Its own record has further notes. It's outside the gap in r²SCAN.", "HSE06": 0.1, "DD-r²SCAN": 0.23, "HISS": 0.25, "r²SCAN": -0.09}, {"member": "O_C", "note": "It lies on the quasi-cubic site of C. Its own record has further notes.", "HSE06": 2.3, "DD-r²SCAN": 2.48, "HISS": 2.68, "r²SCAN": 1.95}, {"member": "F_C", "note": "It lies on the quasi-cubic site of C.", "HSE06": 2.87, "DD-r²SCAN": 2.98, "HISS": 3.26, "r²SCAN": 2.41}, {"member": "Al_C", "note": "It lies on the hexagonal site of C. Its own record has further notes. The search for starts, in HSE06 or r²SCAN, met a state well under its own lowest Al_C(+1), at this charge or another, in which the host had rearranged further or another defect had formed. That state wasn't taken as a start. The search for starts, in HSE06 or r²SCAN, met a state well under its own lowest Al_C(0), at this charge or another, in which the host had rearranged further or another defect had formed. That state wasn't taken as a start.", "HSE06": 1.34, "DD-r²SCAN": 1.48, "HISS": 1.59, "r²SCAN": 1.0}, {"member": "Si_C", "note": "It lies on the quasi-cubic site of C.", "HSE06": 0.3, "DD-r²SCAN": 0.42, "HISS": 0.45, "r²SCAN": 0.06}, {"member": "S_C", "note": "It lies on the hexagonal site of C.", "HSE06": 2.77, "DD-r²SCAN": 2.96, "HISS": 3.18, "r²SCAN": 2.36}, {"member": "Cl_C", "note": "It lies on the hexagonal site of C. Its own record has further notes.", "HSE06": 2.52, "DD-r²SCAN": 2.59, "HISS": 2.87, "r²SCAN": 2.04}, {"member": "Se_C", "note": "It lies on the hexagonal site of C.", "HSE06": 2.74, "DD-r²SCAN": 2.93, "HISS": 3.17, "r²SCAN": 2.33}]}, {"quantity": "the mean of the two charges' relaxation energies, in eV", "methods_and_checks": ["DFT, in supercells of 120 to 224 sites, with the screened hybrid HSE06, r²SCAN with 1/ε∞ of exact exchange (DD-r²SCAN), the middle-range hybrid HISS and plain r²SCAN. Each has its own band edges and its own curves, along the line between the two charges' minima. A small v is a vacancy. These missed their lab check: 20 in HSE06, mostly in GaN, were too large by 0.17 eV on average (53% of their mean), as an offset and not a factor, though changes within a host were good to 28%."], "members": [{"member": "v_C", "note": "It lies on the quasi-cubic site of C. Its own record has further notes.", "HSE06": 0.69, "DD-r²SCAN": 0.71, "HISS": 0.77, "r²SCAN": 0.65}, {"member": "Be_C", "note": "It lies on the quasi-cubic site of C. +1 is never the stable charge. Its own record has further notes.", "HSE06": 0.46, "DD-r²SCAN": 0.47, "HISS": 0.5, "r²SCAN": 0.41}, {"member": "B_C", "note": "It lies on the quasi-cubic site of C. Its own record has further notes.", "HSE06": 0.33, "DD-r²SCAN": 0.33, "HISS": 0.44, "r²SCAN": 0.2}, {"member": "O_C", "note": "It lies on the quasi-cubic site of C. Its own record has further notes.", "HSE06": 0.96, "DD-r²SCAN": 1.01, "HISS": 1.13, "r²SCAN": 0.88}, {"member": "F_C", "note": "It lies on the quasi-cubic site of C. HSE06's, DD-r²SCAN's, HISS's and r²SCAN's rest on an extended curve.", "HSE06": 0.57, "DD-r²SCAN": 0.71, "HISS": 0.73, "r²SCAN": 0.63}, {"member": "Al_C", "note": "It lies on the hexagonal site of C. Its own record has further notes.", "HSE06": 0.38, "HISS": 0.43}, {"member": "Si_C", "note": "It lies on the quasi-cubic site of C.", "HSE06": 0.34, "DD-r²SCAN": 0.34, "HISS": 0.42, "r²SCAN": 0.23}, {"member": "S_C", "note": "It lies on the hexagonal site of C.", "HSE06": 0.45, "HISS": 0.57, "r²SCAN": 0.4}, {"member": "Cl_C", "note": "It lies on the hexagonal site of C. Its own record has further notes. r²SCAN's rests on an extended curve.", "HSE06": 0.63, "HISS": 0.74, "r²SCAN": 0.62}, {"member": "Se_C", "note": "It lies on the hexagonal site of C.", "HSE06": 0.43, "DD-r²SCAN": 0.49, "HISS": 0.55, "r²SCAN": 0.38}]}, {"quantity": "the classical barrier to capturing an electron, in eV, where the level is in the gap and the curves give one under 2.5", "methods_and_checks": ["DFT, in supercells of 120 to 224 sites, with the screened hybrid HSE06, r²SCAN with 1/ε∞ of exact exchange (DD-r²SCAN), the middle-range hybrid HISS and plain r²SCAN. Each has its own band edges and its own curves, along the line between the two charges' minima. A small v is a vacancy. These missed their lab check: half of 16 in HSE06 were 0.12 to 2.3 eV where the measured activation energy is under 0.09, so a high one doesn't show that the real capture is slow."], "members": [{"member": "v_C", "note": "It lies on the quasi-cubic site of C. Its own record has further notes. HSE06's, DD-r²SCAN's and HISS's rest on an extended curve."}, {"member": "Be_C", "note": "It lies on the quasi-cubic site of C. +1 is never the stable charge. Its own record has further notes. HSE06's, DD-r²SCAN's, HISS's and r²SCAN's rest on an extended curve."}, {"member": "B_C", "note": "It lies on the quasi-cubic site of C. Its own record has further notes. HSE06's is over 2.5."}, {"member": "O_C", "note": "It lies on the quasi-cubic site of C. Its own record has further notes. HSE06's is not found, as the level stops moving."}, {"member": "F_C", "note": "It lies on the quasi-cubic site of C. HSE06's, DD-r²SCAN's, HISS's and r²SCAN's rest on an extended curve.", "HSE06": 0.02, "DD-r²SCAN": 0.0, "HISS": 0.02, "r²SCAN": 0.06}, {"member": "Al_C", "note": "It lies on the hexagonal site of C. Its own record has further notes. HSE06's, DD-r²SCAN's, HISS's and r²SCAN's rest on an extended curve."}, {"member": "Si_C", "note": "It lies on the quasi-cubic site of C. HSE06's is over 2.5."}, {"member": "S_C", "note": "It lies on the hexagonal site of C. HSE06's, DD-r²SCAN's and HISS's rest on an extended curve.", "HSE06": 0.0, "DD-r²SCAN": 0.02, "HISS": 0.0, "r²SCAN": 0.0}, {"member": "Cl_C", "note": "It lies on the hexagonal site of C. Its own record has further notes. HSE06's, DD-r²SCAN's, HISS's and r²SCAN's rest on an extended curve.", "HSE06": 0.0, "DD-r²SCAN": 0.04, "HISS": 0.01, "r²SCAN": 0.0}, {"member": "Se_C", "note": "It lies on the hexagonal site of C. HSE06's, DD-r²SCAN's and HISS's rest on an extended curve.", "HSE06": 0.01, "DD-r²SCAN": 0.04, "HISS": 0.01, "r²SCAN": 0.0}]}, {"quantity": "the classical barrier to capturing a hole, in eV, where the level is in the gap and the curves give one under 2.5", "methods_and_checks": ["DFT, in supercells of 120 to 224 sites, with the screened hybrid HSE06, r²SCAN with 1/ε∞ of exact exchange (DD-r²SCAN), the middle-range hybrid HISS and plain r²SCAN. Each has its own band edges and its own curves, along the line between the two charges' minima. A small v is a vacancy. These missed their lab check: half of 16 in HSE06 were 0.12 to 2.3 eV where the measured activation energy is under 0.09, so a high one doesn't show that the real capture is slow."], "members": [{"member": "v_C", "note": "It lies on the quasi-cubic site of C. Its own record has further notes. r²SCAN's rests on an extended curve."}, {"member": "Be_C", "note": "It lies on the quasi-cubic site of C. +1 is never the stable charge. Its own record has further notes. DD-r²SCAN's rests on an extended curve.", "r²SCAN": 0.08}, {"member": "B_C", "note": "It lies on the quasi-cubic site of C. Its own record has further notes.", "HSE06": 0.04, "DD-r²SCAN": 0.0, "HISS": 0.02}, {"member": "O_C", "note": "It lies on the quasi-cubic site of C. Its own record has further notes. r²SCAN's rests on an extended curve.", "r²SCAN": 0.08}, {"member": "F_C", "note": "It lies on the quasi-cubic site of C. HSE06's is over 2.5."}, {"member": "Al_C", "note": "It lies on the hexagonal site of C. Its own record has further notes. HSE06's, DD-r²SCAN's, HISS's and r²SCAN's rest on an extended curve."}, {"member": "Si_C", "note": "It lies on the quasi-cubic site of C. DD-r²SCAN's and HISS's rest on an extended curve.", "HSE06": 0.0, "DD-r²SCAN": 0.01, "HISS": 0.0, "r²SCAN": 0.03}, {"member": "S_C", "note": "It lies on the hexagonal site of C."}, {"member": "Cl_C", "note": "It lies on the hexagonal site of C. Its own record has further notes. HSE06's is over 0.6."}, {"member": "Se_C", "note": "It lies on the hexagonal site of C."}]}]}